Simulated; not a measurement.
{"formula": "ScMnRu2C", "space_group": "P4/mmm", "property": "plasma frequency and Fermi velocity", "method": {"name": "r²SCAN", "program": "The DFT code and BoltzTraP2 26.3.1", "known_error": "In our tests on 28 metals, its plasma frequencies missed the measured ones by 13% in the median and were mostly too high, most of all in the magnets Fe and FeSn, at 1.7 and 2.6 times the measured."}, "notes": ["BoltzTraP2 interpolated the bands from 2448 irreducible k-points. The sums over the Fermi surface are at 300 K, without spin–orbit coupling. The plasma frequency is Drude's, unscreened. All electrons are taken to have one mean free path λ, which isn't calculated. Correlations that make electrons heavier are left out.", "These are the figures of the magnetic order that is given, and can change much with that order.", "The remaining notes are on the crystal's structure and ground state.", "r²SCAN can give a metal moments that are too large, or that the real one lacks, and can choose the wrong order."], "values": {"plasma_frequency_eV": 3.59, "rms_fermi_velocity_1e5_m_per_s": 3.99, "resistivity_times_mean_free_path_1e-16_ohm_m2": 16.4, "lowest_plasma_frequency_eV": 3.21, "highest_plasma_frequency_eV": 4.25, "resistivity_times_mean_free_path_along_best_axis_1e-16_ohm_m2": 12.1, "resistivity_times_mean_free_path_along_worst_axis_1e-16_ohm_m2": 19.9}, "structure": {"cell": {"a": 4.117, "c": 3.886}, "sites": [["Sc", "1a", 0, 0, 0], ["Mn", "1c", 0.5, 0.5, 0], ["Ru", "2e", 0, 0.5, 0.5], ["C", "1d", 0.5, 0.5, 0.5]], "relaxed_in": "r²SCAN", "starting_structure": "a calculated one from the Alexandria database"}, "ground_state": {"method": "r²SCAN", "program": "dft", "energy_above_hull_meV_per_atom": 15, "magnetic_order": "antiferromagnetic"}, "notes_on_the_results": {"notes": ["The plasma frequency is 3.21 eV in the ab plane and 4.25 along c, with a root mean square of 3.59. On their own k-mesh, these sums have 0.41 states per eV and atom at the Fermi level.", "The resistivity times λ is 19.9 × 10⁻¹⁶ Ω m² in the ab plane and 12.1 along c, with a harmonic mean of 16.4."]}, "run_times": {"this_property": ["r²SCAN single point with band energies, 13 runs (10 atoms, 648 k-points, spin-polarised): from 9 s (bands at 69 k-points) to 31 s (bands at 320 k-points) on 16 vCPUs (AMD EPYC), summing to 5.0 min.", "BoltzTraP2, band interpolation and Boltzmann transport, 5 runs (10 atoms, 12 bands): from 7 s (69 irreducible k-points) to 74 s (2,448 irreducible k-points) on 4 vCPUs (AMD EPYC), summing to 2.0 min.", "Together these used 87 vCPU-minutes."]}}